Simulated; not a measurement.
{"formula": "Na3AlF6", "space_group": "P2_1/c", "property": "phonon spectrum", "method": {"name": "harmonic phonons by finite displacements in r²SCAN", "program": "The DFT code for the forces and phonopy 4.13 for the interpolation, with our own scripts for the force constants and sums", "known_error": "In our tests of r²SCAN on insulators without moments, the highest optical frequency at Γ, without any longitudinal shift, was typically 1.3% from the measured one (91 crystals) and the entropy at 298 K 1.2% (62), with nine in ten within about 6 and 4%, but one soft polar mode was 30% too low."}, "notes": ["The force constants are from frozen waves at 8 distinct wavevectors, on a superlattice that is at least 10 Å across.", "The LO–TO splitting is from Born charges and ε∞ found by perturbation theory with r²SCAN.", "The optical frequencies at Γ are without the shift of the longitudinal modes.", "The sums over the modes are given whether or not the crystal survives to each temperature, and leave out anharmonicity and thermal expansion.", "An instability between the calculated wavevectors could be missed, as could a weak one to a uniform strain.", "The Debye temperature is that of a Debye spectrum with the same mean frequency, and can lie far from the usual one, which rests on the sound waves.", "The dispersion's lines are in the reciprocal axes of the conventional cell, and run from Γ up to the wave that doubles the primitive cell. A point with * is interpolated, which is least sure for the lowest branches, and can make a real mode imaginary. At ζ = 0 the longitudinal modes have their shift for that direction.", "Wavevectors q are in the reciprocal axes of the conventional cell.", "The remaining notes are on the crystal's structure and ground state.", "The gap of a halide in r²SCAN is typically 25 to 35% too narrow, by our tests."], "caution": "The crystal's structure or ground state is in some doubt; see the notes after the results.", "structure": {"cell": {"a": 5.354, "b": 5.586, "c": 9.36, "beta": 124.57}, "sites": [["Na", "2a", 0, 0, 0], ["Na", "4e", 0.2287, 0.0583, 0.7465], ["Al", "2d", 0.5, 0, 0.5], ["F", "4e", 0.1767, 0.1748, 0.4513], ["F", "4e", 0.2687, 0.7307, 0.4333], ["F", "4e", 0.3896, 0.0479, 0.2799]], "relaxed_in": "r²SCAN", "starting_structure": "a measured one from the Crystallography Open Database"}, "values": {"has_imaginary_modes": false, "highest_frequency_cm-1": 683, "optical_frequencies_at_gamma_cm-1": [88, 90, 92, 93, 94, 135, 136, 139, 143, 148, 158, 160, 165, 172, 177, 179, 191, 202, 207, 214, 217, 218, 221, 224, 236, 236, 243, 255, 262, 263, 270, 278, 289, 315, 324, 336, 345, 350, 350, 390, 390, 399, 406, 408, 408, 411, 413, 420, 451, 548, 549, 568, 573, 580, 602, 609, 627], "highest_longitudinal_frequency_at_gamma_cm-1": 683, "frequencies_at_zone_boundary_cm-1": {"q = (1/2, 0, 0)": [56, 67, 71, 77, 92, 101, 104, 110, 118, 131, 138, 140, 149, 162, 164, 165, 172, 177, 181, 182, 207, 209, 213, 217, 227, 230, 237, 238, 245, 251, 257, 263, 265, 268, 269, 272, 325, 326, 333, 339, 364, 368, 386, 393, 397, 403, 410, 415, 416, 419, 423, 425, 555, 556, 568, 569, 578, 599, 663, 670], "q = (0, 0, 1/2)": [58, 58, 68, 68, 83, 83, 105, 105, 119, 119, 139, 139, 156, 156, 172, 172, 181, 181, 192, 192, 209, 209, 216, 216, 224, 224, 231, 231, 255, 255, 259, 259, 263, 263, 281, 281, 326, 326, 344, 344, 347, 347, 399, 399, 401, 401, 404, 404, 416, 416, 429, 429, 550, 550, 577, 577, 599, 599, 655, 655], "q = (1/2, 1/2, 0)": [68, 68, 88, 88, 103, 103, 115, 115, 127, 127, 130, 130, 146, 146, 156, 156, 174, 174, 184, 184, 200, 200, 212, 212, 214, 214, 226, 226, 248, 248, 267, 267, 278, 278, 287, 287, 318, 318, 335, 335, 349, 349, 392, 392, 400, 400, 414, 414, 428, 428, 444, 444, 551, 551, 592, 592, 608, 608, 622, 622], "q = (0, 1/2, 1/2)": [68, 68, 88, 88, 94, 94, 97, 97, 110, 110, 145, 145, 161, 161, 173, 173, 184, 184, 190, 190, 196, 196, 221, 221, 229, 229, 233, 233, 251, 251, 259, 259, 259, 259, 274, 274, 327, 327, 342, 342, 364, 364, 390, 390, 401, 401, 408, 408, 411, 411, 425, 425, 554, 554, 573, 573, 587, 587, 667, 667], "q = (1/2, 0, 1/2)": [74, 74, 82, 82, 96, 96, 111, 111, 114, 114, 125, 125, 146, 146, 168, 168, 177, 177, 186, 186, 202, 202, 211, 211, 236, 236, 246, 246, 248, 248, 254, 254, 260, 260, 278, 278, 326, 326, 343, 343, 350, 350, 387, 387, 400, 400, 413, 413, 423, 423, 430, 430, 553, 553, 571, 571, 600, 600, 655, 655], "q = (1/2, 1/2, 1/2)": [78, 78, 86, 86, 97, 97, 112, 112, 122, 122, 139, 139, 145, 145, 163, 163, 165, 165, 179, 179, 196, 196, 202, 202, 225, 225, 236, 236, 246, 246, 263, 263, 268, 268, 292, 292, 313, 313, 330, 330, 352, 352, 401, 401, 406, 406, 410, 410, 429, 429, 452, 452, 550, 550, 585, 585, 598, 598, 630, 630], "q = (0, 1/2, 0)": [82, 82, 84, 84, 93, 93, 99, 99, 115, 115, 133, 133, 152, 152, 171, 171, 178, 178, 194, 194, 202, 202, 215, 215, 224, 224, 233, 233, 241, 241, 261, 261, 273, 273, 282, 282, 326, 326, 344, 344, 347, 347, 391, 391, 401, 401, 409, 409, 420, 420, 427, 427, 552, 552, 584, 584, 596, 596, 651, 651]}, "dispersion_cm-1": {"(ζ, 0, 0)": {"ζ = 0": [0, 0, 0, 88, 90, 93, 93, 98, 135, 136, 139, 143, 148, 160, 160, 165, 172, 177, 191, 199, 202, 207, 217, 218, 221, 224, 229, 236, 237, 246, 255, 263, 266, 278, 283, 311, 315, 324, 336, 345, 350, 350, 390, 391, 399, 406, 408, 410, 413, 420, 425, 451, 548, 549, 573, 575, 592, 602, 627, 683], "ζ = 1/4*": [54, 61, 70, 76, 94, 104, 107, 113, 114, 122, 124, 130, 147, 162, 165, 166, 170, 175, 187, 191, 200, 207, 210, 212, 221, 236, 239, 242, 249, 251, 256, 261, 267, 268, 274, 293, 321, 329, 334, 342, 349, 357, 389, 393, 400, 403, 407, 407, 414, 423, 425, 441, 551, 552, 574, 575, 583, 610, 635, 677], "ζ = 1/2": [56, 67, 71, 77, 92, 101, 104, 110, 118, 131, 138, 140, 149, 162, 164, 165, 172, 177, 181, 182, 207, 209, 213, 217, 227, 230, 237, 238, 245, 251, 257, 263, 265, 268, 269, 272, 325, 326, 333, 339, 364, 368, 386, 393, 397, 403, 410, 415, 416, 419, 423, 425, 555, 556, 568, 569, 578, 599, 663, 670]}, "(0, ζ, 0)": {"ζ = 0": [0, 0, 0, 90, 91, 93, 93, 94, 135, 139, 139, 143, 148, 158, 160, 170, 172, 177, 179, 197, 203, 207, 214, 217, 218, 224, 231, 236, 241, 243, 256, 262, 267, 270, 289, 315, 315, 324, 336, 345, 350, 350, 391, 399, 403, 406, 408, 408, 411, 413, 421, 451, 548, 549, 568, 580, 601, 609, 625, 674], "ζ = 1/4*": [46, 51, 80, 89, 92, 95, 99, 104, 117, 125, 126, 134, 149, 155, 168, 171, 175, 177, 189, 203, 203, 205, 208, 213, 215, 219, 234, 235, 247, 249, 256, 257, 271, 278, 287, 293, 323, 324, 340, 346, 346, 350, 389, 396, 399, 404, 409, 411, 414, 419, 422, 437, 550, 551, 577, 582, 595, 615, 624, 669], "ζ = 1/2": [82, 82, 84, 84, 93, 93, 99, 99, 115, 115, 133, 133, 152, 152, 171, 171, 178, 178, 194, 194, 202, 202, 215, 215, 224, 224, 233, 233, 241, 241, 261, 261, 273, 273, 282, 282, 326, 326, 344, 344, 347, 347, 391, 391, 401, 401, 409, 409, 420, 420, 427, 427, 552, 552, 584, 584, 596, 596, 651, 651]}, "(0, 0, ζ)": {"ζ = 0": [0, 0, 0, 88, 90, 93, 93, 112, 135, 136, 139, 143, 148, 159, 165, 172, 175, 177, 187, 191, 202, 207, 217, 218, 221, 224, 228, 236, 243, 255, 255, 263, 263, 278, 283, 298, 315, 324, 336, 345, 350, 350, 390, 398, 399, 406, 408, 410, 413, 415, 420, 451, 548, 549, 573, 576, 599, 602, 627, 676], "ζ = 1/4*": [31, 36, 61, 78, 87, 88, 90, 106, 121, 133, 143, 147, 154, 163, 165, 167, 178, 180, 191, 197, 200, 201, 215, 220, 222, 223, 231, 241, 243, 255, 257, 261, 263, 278, 279, 289, 319, 326, 339, 346, 348, 348, 393, 397, 401, 406, 406, 410, 411, 418, 419, 443, 549, 550, 575, 577, 599, 601, 636, 670], "ζ = 1/2": [58, 58, 68, 68, 83, 83, 105, 105, 119, 119, 139, 139, 156, 156, 172, 172, 181, 181, 192, 192, 209, 209, 216, 216, 224, 224, 231, 231, 255, 255, 259, 259, 263, 263, 281, 281, 326, 326, 344, 344, 347, 347, 399, 399, 401, 401, 404, 404, 416, 416, 429, 429, 550, 550, 577, 577, 599, 599, 655, 655]}}, "density_of_states": {"bin_width_cm-1": 40, "percent_of_modes": [0, 4, 11, 8, 11, 12, 11, 3, 9, 5, 12, 1, 0, 3, 5, 3, 2, 0]}, "mean_frequency_cm-1": 289, "mean_frequency_by_element_cm-1": {"Na": 199, "Al": 467, "F": 304}, "debye_temperature_of_the_mean_frequency_K": 554, "widest_gap_cm-1": 96, "branch_groups": [{"branches": 42, "range_cm-1": [0, 368], "kinetic_energy_percent": {"F": 55, "Na": 42}}, {"branches": 10, "range_cm-1": [385, 452], "kinetic_energy_percent": {"F": 87}}, {"branches": 2, "range_cm-1": [548, 556], "kinetic_energy_percent": {"F": 98}}, {"branches": 6, "range_cm-1": [568, 683], "kinetic_energy_percent": {"Al": 60, "F": 39}}], "zero_point_energy_meV_per_atom": 53.7, "vibrational_free_energy_meV_per_atom": {"50 K": 54, "100 K": 52, "200 K": 40, "298 K": 20, "600 K": -79, "1000 K": -268}, "vibrational_entropy_J_per_K_mol_atoms": {"50 K": 1.6, "100 K": 6.0, "200 K": 15.5, "298 K": 23.2, "600 K": 38.9, "1000 K": 51.3}, "isochoric_heat_capacity_J_per_K_mol_atoms": {"50 K": 3.6, "100 K": 9.8, "200 K": 17.4, "298 K": 20.7, "600 K": 23.7, "1000 K": 24.5}, "isochoric_specific_heat_at_298_K_J_per_g_K": 0.988, "mean_on_site_force_constant_N_per_m": {"Na": 61, "Al": 408, "F": 130}, "rms_displacement_along_one_axis_at_298_K_Å": {"Na": 0.121, "Al": 0.083, "F": 0.119}, "rms_displacement_along_one_axis_at_0_K_Å": {"Na": 0.066, "Al": 0.046, "F": 0.065}, "rms_displacement_by_axis_at_298_K_Å": {"Na": {"a": 0.119, "b": 0.111, "c": 0.13}, "Al": {"a": 0.084, "b": 0.08, "c": 0.085}, "F": {"a": 0.12, "b": 0.116, "c": 0.122}}}, "measured": ["The measured heat capacity is 21.74 J/(K·mol of atoms), at 298 K (assessed by Robie and Hemingway, U.S. Geological Survey Bulletin 2131, 1995).", "The measured standard entropy is 23.85 J/(K·mol of atoms), at 298 K (assessed by Robie and Hemingway, U.S. Geological Survey Bulletin 2131, 1995).", "A measured heat capacity is at constant pressure, and so tends to lie above one at constant volume. It also includes any share of the spins and of the conduction electrons.", "A measured entropy includes any share of the spins and of the conduction electrons, and what expansion adds, which a value at a fixed volume leaves out.", "Measured: heat capacity 215.9 J/(mol K) (cryolite, 298 K).", "Measured: heat capacity 222 J/(mol K) (cryolite, 289 to 328 K, mean over range).", "Measured: highest zone-centre phonon 608 cm⁻¹ (powder, 295 K, ATR infrared).", "Measured: standard entropy 238.49 J/(mol K) (298 K).", "Measured: standard entropy 238.5 J/(mol K) (monoclinic, 298 K).", "Measured: standard entropy 238 J/(mol K) (monoclinic, 298.15 K)."], "ground_state": {"method": "r²SCAN", "program": "dft", "energy_above_hull_meV_per_atom": 0, "magnetic_order": "none"}, "notes_on_the_results": {"notes": ["The zone's boundary is listed only where a wave doubles the cell. The softest mode there has 72% of its kinetic energy on F and 28% on Na. F moves furthest.", "The remaining notes are on the crystal's structure and ground state.", "Only estimates put some other structures of this formula higher, so one may still be lower. They rest partly on a stored DFT result in the DFT code's r²SCAN, and partly on structures that a learned potential relaxed, and DFT didn't."]}, "run_times": {"this_property": ["r²SCAN single point, 37 runs (20 atoms, 64 k-points): 18 to 29 s each on 4 vCPUs (AMD EPYC), summing to 14 min.", "r²SCAN single point, 109 runs (40 atoms, 32 k-points): 8 to 22 s each on 16 vCPUs (AMD EPYC), summing to 28 min.", "r²SCAN DFPT permittivity and Born charges with their ground state (20 atoms, 36 k-points, further k-points of its own for the field's response): 13 s on 16 vCPUs (AMD EPYC).", "phonopy, phonon spectrum and thermal properties from given force constants (20 atoms): 5 s on 4 vCPUs (AMD EPYC).", "phonopy, phonon density of states from given force constants (20 atoms): 3 s on 4 vCPUs (AMD EPYC).", "phonopy, phonon dispersion from given force constants (20 atoms): 2 s on 4 vCPUs (AMD EPYC).", "Together these used 8.4 vCPU-hours."]}}